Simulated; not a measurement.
{"formula": "K2AlF5", "space_group": "P4/mmm", "property": "Bader charges", "method": {"name": "r²SCAN, with Bader's analysis of the density", "program": "our DFT code", "known_error": "In our tests on over 100 crystals, our DFT code's and VASP's mean charges of an element differed by 0.01 e in the median, and by about 0.3 e at most, in perchlorates, where our DFT code's match a calculation with all the electrons."}, "notes": ["A Bader charge is not an oxidation state: in a salt it's usually smaller, and in an alloy it also counts how the atoms share the space.", "Our own script averages the atoms' charges, and gives any maximum of the density on a bond between two like atoms of a non-metal or metalloid to those atoms.", "The remaining notes are on the crystal's structure and ground state.", "A real form can lie above another if it is made at high pressure or temperature. DFT can also misrank two forms, as r²SCAN puts rutile above anatase, and hcp Co above bcc.", "The gap of a halide in r²SCAN is typically 25 to 35% too narrow, by our tests."], "caution": "The crystal's structure or ground state is in some doubt; see the notes after the results.", "structure": {"cell": {"a": 5.901, "c": 3.69}, "sites": [["K", "2e", 0, 0.5, 0.5], ["Al", "1a", 0, 0, 0], ["F", "1b", 0, 0, 0.5], ["F", "4j", 0.2142, 0.2142, 0]], "relaxed_in": "r²SCAN", "starting_structure": "a measured one from the Crystallography Open Database"}, "values": {"mean_charges_e": {"K": 0.91, "Al": 2.63, "F": -0.89}, "mean_basin_volumes_Å3": {"K": 19.0, "Al": 3.0, "F": 15.0}}, "ground_state": {"method": "r²SCAN", "program": "our DFT code", "energy_above_hull_meV_per_atom": 10, "magnetic_order": "none"}, "notes_on_the_results": {"notes": ["The basins leave out 10% of the cell, where the density is under 0.001 electrons per bohr³.", "The remaining notes are on the crystal's structure and ground state.", "The crystal lies 10 meV per atom above another structure of this formula, one built by analogy with a form of K₂FeF₅, in space group Pnma."]}, "run_times": {"this_property": ["Our DFT code, r²SCAN single point with Bader charges (8 atoms, 300 k-points): 7 s on 4 vCPUs (AMD EPYC)."]}}